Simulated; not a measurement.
{"formula": "Ba2ZrTe2S2", "space_group": "I4/mmm", "property": "refractive index and optical absorption", "method": {"name": "r²SCAN with spin–orbit coupling, by independent particles, with the shift that would give HSE06's gap without the coupling, and without excitons, local fields or phonons", "program": "dft"}, "notes": ["Optical spectrum by independent particles, in the DFT code with r²SCAN and spin–orbit coupling, on the structure that r²SCAN+rVV10 relaxed, without excitons, local fields or phonons. Each transition is smeared by 0.1 eV, which limits how well an onset is placed.", "The remaining notes are on the crystal's structure and ground state.", "With spin–orbit coupling a gap in r²SCAN+rVV10 is usually too narrow, so it needn't be nearer the real one than the gap without."], "caution": "Some of these results are doubtful; see the notes after them.", "structure": {"cell": {"a": 5.026, "c": 17.404}, "sites": [["Ba", "4e", 0, 0, 0.3692], ["Zr", "2a", 0, 0, 0], ["Te", "4e", 0, 0, 0.1684], ["S", "4c", 0, 0.5, 0]], "relaxed_in": "r²SCAN+rVV10", "starting_structure": "a guess, made by putting other elements into another crystal's structure, and relaxing or resizing it with learned potentials"}, "values": {"refractive_index_at_589_nm": null, "onset_of_direct_absorption_at_1_per_μm_eV": null}, "ground_state": {"method": "r²SCAN+rVV10", "program": "dft", "energy_above_hull_meV_per_atom": 0, "magnetic_order": "none"}, "notes_on_the_results": {"notes": ["Since the unshifted direct gap with the coupling is so narrow, none of the figures in these notes is given as a value.", "Every transition is moved up by 0.33 eV, which without the coupling would make the least direct gap 0.57 eV, as in HSE06. The coupling narrows r²SCAN's least direct gap by 0.20 eV, to 0.04 eV, which the shift makes 0.37 eV. The band gap is taken as 0.37 eV too, since the change in r²SCAN's would leave the one in HSE06 at 0.38 eV, above that direct gap.", "Averaged over polarisations, absorption reaches 1 per μm (10⁴ cm⁻¹) at 1.15 eV, which is 0.79 eV above the band gap of 0.37 eV, and 10 per μm at 1.98 eV. At 589 nm (2.10 eV) it is 14 per μm. Direct absorption that is under 1 per μm, but can still matter in a thick piece, begins at the least direct gap of 0.37 eV.", "The polarisations' onsets lie close together: their spread, from where one reaches 1 per μm to where all do, is 0.05 eV.", "Up to 7 eV, the mean ε₂ has peaks of 8.1 at 2.5 eV and 8.7 at 5.8 eV.", "With the ions held, the mean permittivity is 8.40 in the static limit, for a long-wave index of 2.90 and a birefringence of 0.178. At 589 nm the mean refractive index is 3.51 (3.62 across c and 3.32 along c), with a birefringence of 0.296. That photon's energy lies above the direct gap, so the index there is the real part of a complex one, and can change fast with the wavelength. The mean index doesn't rise from 656 nm to 486, where it is 3.34 and 3.01, so it has no Abbe number.", "Sunlight (AM1.5G) offers 67.4 mA/cm² above the band gap of 0.37 eV, of which a film 500 nm thick on a mirror, with no reflection at its front, absorbs 43.9. With only the radiative loss of a perfect absorber with that gap, the film's efficiency would be 4.8%.", "Without the coupling, by the same functional and shift, absorption would reach 1 per μm at 1.37 eV, which is 0.80 eV above its band gap of 0.57 eV; at 589 nm the absorption would be 12 per μm and the index 3.49; the film's efficiency would be 9.3%.", "The shift exceeds the unshifted direct gap with the coupling, so the strength of the absorption near the edge is uncertain. With the coupling the unshifted direct gap is under 0.15 eV. In this sum one k-point at so narrow a gap stands for its whole cell of the mesh, or is missed, so the absorption near the edge and the permittivity can be out several times over.", "The remaining notes are on the crystal's structure and ground state.", "In r²SCAN+rVV10, a gap as narrow as this crystal's is often half the real one, or less."], "on_the_method": {"known_error": "Our tests don't cover a spectrum that fails its checks."}}, "run_times": {"this_property": ["r²SCAN single point, 2 runs (7 atoms): 5 s (75 k-points) and 10 s (243 k-points) on 4 vCPUs (AMD EPYC).", "r²SCAN single point with band energies, 2 runs (7 atoms, 100 k-points): 6 s (bands at 3 k-points) and 12 s (bands at 60 k-points) on 4 vCPUs (AMD EPYC).", "HSE06 single point with band energies, 2 runs (7 atoms, 64 k-points): 17 s (bands at 3 k-points) and 18 s (bands at 2 k-points) on 16 vCPUs (AMD EPYC).", "r²SCAN+SOC single point with band energies (7 atoms, 64 k-points, with a search for the band edges over many further k-points): 13 s on 16 vCPUs (AMD EPYC).", "r²SCAN+SOC ground state and band symmetries (7 atoms, 6×6×6 k-mesh): 28 s on 16 vCPUs (AMD EPYC).", "r²SCAN+SOC single point with independent-particle optics (7 atoms, 147 k-points, 9,408-point k-mesh for the optics, 108 empty bands): 19 min on 32 vCPUs (AMD EPYC).", "r²SCAN single point with independent-particle optics (7 atoms, 147 k-points, 9,408-point k-mesh for the optics, 54 empty bands): 1.9 min on 16 vCPUs (AMD EPYC).", "r²SCAN single point with independent-particle optics (7 atoms, 147 k-points, 54 empty bands): 1.8 min on 4 vCPUs (AMD EPYC).", "Together these used 11 vCPU-hours."]}}